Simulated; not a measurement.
{"series": "XPS lines: interstitial H in a stack of Si on Si₀.₇₅Ge₀.₂₅(001), by its depth at interface 1, the (001) interface of Si₀.₇₅Ge₀.₂₅ under Si", "what_changes": "its depth. The atom with the hole differs too, as each member says", "about": "These values are gathered from the members' own records, and the series may have further members that aren't given here. A pair of members is compared in the methods that have both. The methods disagree on it if two put it in opposite orders, each by more than any stated margin, and it's otherwise too close to tell if one is within that margin. Signs are counted likewise. A percentage is null where the mean size is within the margin. Agreement between methods doesn't show that they're right.", "quantities": [{"quantity": "the change that the defect makes in an atom's Si 2p binding energy, in eV, with the defect in charge +1", "methods_and_checks": ["XPS binding energies by ΔSCF in VASP 6.6.1, with plane waves to 420 eV and PAW potentials, in the screened hybrid HSE06, the meta-GGA r²SCAN and the GGA PBEsol, each self-consistent. A binding energy is the total energy with one core electron taken from one atom, less the ground state's, with the atoms held. The valence electrons relax about the hole. The hole is spherical and has no spin, and the other core electrons are frozen, so there are no multiplets, spin–orbit splittings, satellites or widths. The structures were relaxed beforehand in our DFT code's HSE06. The runs have the one k-point (¼, ¼, ¼). The electron leaves the cell, and the hole's periodic images are removed by this study's own solution of Komsa and Pasquarello's model, with the layers' calculated optical permittivities. That leaves a lone hole at its nearest interface, with the thick layer on each side going on for ever, and with any layer of under 8.5 Å between them as it is. No layer has free carriers. The defect has the lowest form that a search found near its site, from starts that were built by rule or proposed by learned potentials. It's named as it was built, and its bonds show what it became. Only a few of the added and near atoms have a hole. Most near ones were picked for a bond to an added atom or for the largest change of their potential in our DFT code, so they aren't typical. Each charge has the spin that a search for lower electronic states found in our DFT code, and keeps it with the hole. Of the charges that stayed at the defect, those given are up to three that HSE06 has lowest as the Fermi level crosses the gap of Si₀.₇₅Ge₀.₂₅, with the one at its top, and the neutral one of a bare O vacancy. None under −4 was tried, and those over +4 only for some impurities and added protons. The defect's own images are removed by that model too, with static permittivities, and its cell is lined up with the clean stack at the far atoms. Each binding energy is calculated as a difference from the same line in a gas, and put on an absolute scale by the measured Si 2p at 107.3 eV in SiH₄ (as given in Ozaki, arXiv:1607.05544, 2016). A shift uses no measured value. The valence edge of Si₀.₇₅Ge₀.₂₅ is its bulk's, at the layer's middle in the clean stack, in each functional's own bands, and a crystal's includes spin–orbit coupling. Its distance from this cell's last filled level is our DFT code's, with r²SCAN's for PBEsol. A measurement from the Fermi level is higher by that level's height over the edge. Against measurements, this study's HSE06 values (r²SCAN's at metals) were off on average by 0.32 eV (28.4%) in 55 shifts of atoms at interfaces or defects (with the right sign in 50 of the 51 of 0.3 eV or more), 0.33 eV (12.1%) in 16 shifts between layers (with the right sign in 16 of the 16 of 0.3 eV or more) and 0.42 eV (42% of a typical shift of 1 eV) in 38 lines counted from another element's or from a metal's Fermi level. Our marks are 25% with nine right signs in ten for each of the first two groups, and 0.5 eV for the third. By those, the first misses. Without GeO₂'s values, whose miss led us to change Ge's PAW file, the first group was 0.29 eV (26.6%) off, and the first misses. 49 more measured values have no calculated one. A measured peak's assignment to a bonding is itself often inferred, and some were measured on another shell, as Ga's and Ge's 3d. Of the shifts in the first two groups, Si's 36 were 0.20 eV (10.8%) off. As a test of the frozen core, HSE06's shifts between gas molecules were set against all-electron ΔSCF in PySCF: Si 2p was, on average over 5 shifts, 0.26 eV (12%) too large. Each value is one atom's, in one small model, and atoms of one bonding differ by a few tenths of an eV in a glass. The core is frozen but for the hole."], "members": [{"member": "interstitial H, 8.2 Å into the Si₀.₇₅Ge₀.₂₅ from interface 1: Si62, 4.1 Å from the defect's centre, with bonds to three Si and one Ge", "HSE06": 0.29, "r²SCAN": 0.27, "PBEsol": 0.23}, {"member": "interstitial H, 1.3 Å into the Si from interface 1: Si126, 4.1 Å from the defect's centre, with bonds to four Si", "HSE06": 0.3, "r²SCAN": 0.28, "PBEsol": 0.24}], "agreement": {"margin": 0.1, "all methods": {"on_each_member's_sign": {"agree": 2, "disagree": 0}, "on_each_pair's_order": {"agree": 0, "disagree": 0, "too_close_to_tell": 1}}, "r²SCAN against HSE06": {"on_each_member's_sign": {"agree": 2, "disagree": 0}, "on_each_pair's_order": {"agree": 0, "disagree": 0, "too_close_to_tell": 1}, "mean_difference": -0.02, "mean_absolute_difference_as_percent_of_the_mean_size": 6.8, "mean_absolute_difference_in_changes_between_members_as_percent_of_their_mean_size": null}, "PBEsol against HSE06": {"on_each_member's_sign": {"agree": 2, "disagree": 0}, "on_each_pair's_order": {"agree": 0, "disagree": 0, "too_close_to_tell": 1}, "mean_difference": -0.06, "mean_absolute_difference_as_percent_of_the_mean_size": 20.3, "mean_absolute_difference_in_changes_between_members_as_percent_of_their_mean_size": null}}}, {"quantity": "the change that the defect makes in an atom's Si 2p binding energy, in eV, with the defect in charge −1", "methods_and_checks": ["XPS binding energies by ΔSCF in VASP 6.6.1, with plane waves to 420 eV and PAW potentials, in the screened hybrid HSE06, the meta-GGA r²SCAN and the GGA PBEsol, each self-consistent. A binding energy is the total energy with one core electron taken from one atom, less the ground state's, with the atoms held. The valence electrons relax about the hole. The hole is spherical and has no spin, and the other core electrons are frozen, so there are no multiplets, spin–orbit splittings, satellites or widths. The structures were relaxed beforehand in our DFT code's HSE06. The runs have the one k-point (¼, ¼, ¼). The electron leaves the cell, and the hole's periodic images are removed by this study's own solution of Komsa and Pasquarello's model, with the layers' calculated optical permittivities. That leaves a lone hole at its nearest interface, with the thick layer on each side going on for ever, and with any layer of under 8.5 Å between them as it is. No layer has free carriers. The defect has the lowest form that a search found near its site, from starts that were built by rule or proposed by learned potentials. It's named as it was built, and its bonds show what it became. Only a few of the added and near atoms have a hole. Most near ones were picked for a bond to an added atom or for the largest change of their potential in our DFT code, so they aren't typical. Each charge has the spin that a search for lower electronic states found in our DFT code, and keeps it with the hole. Of the charges that stayed at the defect, those given are up to three that HSE06 has lowest as the Fermi level crosses the gap of Si₀.₇₅Ge₀.₂₅, with the one at its top, and the neutral one of a bare O vacancy. None under −4 was tried, and those over +4 only for some impurities and added protons. The defect's own images are removed by that model too, with static permittivities, and its cell is lined up with the clean stack at the far atoms. Each binding energy is calculated as a difference from the same line in a gas, and put on an absolute scale by the measured Si 2p at 107.3 eV in SiH₄ (as given in Ozaki, arXiv:1607.05544, 2016). A shift uses no measured value. The valence edge of Si₀.₇₅Ge₀.₂₅ is its bulk's, at the layer's middle in the clean stack, in each functional's own bands, and a crystal's includes spin–orbit coupling. Its distance from this cell's last filled level is our DFT code's, with r²SCAN's for PBEsol. A measurement from the Fermi level is higher by that level's height over the edge. Against measurements, this study's HSE06 values (r²SCAN's at metals) were off on average by 0.32 eV (28.4%) in 55 shifts of atoms at interfaces or defects (with the right sign in 50 of the 51 of 0.3 eV or more), 0.33 eV (12.1%) in 16 shifts between layers (with the right sign in 16 of the 16 of 0.3 eV or more) and 0.42 eV (42% of a typical shift of 1 eV) in 38 lines counted from another element's or from a metal's Fermi level. Our marks are 25% with nine right signs in ten for each of the first two groups, and 0.5 eV for the third. By those, the first misses. Without GeO₂'s values, whose miss led us to change Ge's PAW file, the first group was 0.29 eV (26.6%) off, and the first misses. 49 more measured values have no calculated one. A measured peak's assignment to a bonding is itself often inferred, and some were measured on another shell, as Ga's and Ge's 3d. Of the shifts in the first two groups, Si's 36 were 0.20 eV (10.8%) off. As a test of the frozen core, HSE06's shifts between gas molecules were set against all-electron ΔSCF in PySCF: Si 2p was, on average over 5 shifts, 0.26 eV (12%) too large. Each value is one atom's, in one small model, and atoms of one bonding differ by a few tenths of an eV in a glass. The core is frozen but for the hole."], "members": [{"member": "interstitial H, 1.9 Å into the Si from interface 1: Si125, 2.5 Å from the defect's centre, with bonds to four Si", "HSE06": -0.36, "r²SCAN": -0.35, "PBEsol": -0.3}, {"member": "interstitial H, 1.9 Å into the Si from interface 1: Si126, bonded to the added H, with bonds to four Si and one H", "HSE06": -0.44, "r²SCAN": -0.43, "PBEsol": -0.38}, {"member": "interstitial H, 1.9 Å into the Si from interface 1: Si140, 2.9 Å from the defect's centre, with bonds to four Si", "HSE06": -0.3, "r²SCAN": -0.29, "PBEsol": -0.24}, {"member": "interstitial H, 7.7 Å into the Si₀.₇₅Ge₀.₂₅ from interface 2: Si56, 2.9 Å from the defect's centre, with bonds to four Si", "HSE06": -0.29, "r²SCAN": -0.28, "PBEsol": -0.23}, {"member": "interstitial H, 7.7 Å into the Si₀.₇₅Ge₀.₂₅ from interface 2: Si62, bonded to the added H, with bonds to three Si, one Ge and one H", "HSE06": -0.43, "r²SCAN": -0.43, "PBEsol": -0.39}, {"member": "interstitial H, 7.7 Å into the Si₀.₇₅Ge₀.₂₅ from interface 2: Si66, 2.4 Å from the defect's centre, with bonds to three Si and one Ge", "HSE06": -0.33, "r²SCAN": -0.32, "PBEsol": -0.28}], "agreement": {"margin": 0.1, "all methods": {"on_each_member's_sign": {"agree": 6, "disagree": 0}, "on_each_pair's_order": {"agree": 4, "disagree": 0, "too_close_to_tell": 11}}, "r²SCAN against HSE06": {"on_each_member's_sign": {"agree": 6, "disagree": 0}, "on_each_pair's_order": {"agree": 5, "disagree": 0, "too_close_to_tell": 10}, "mean_difference": 0.00833, "mean_absolute_difference_as_percent_of_the_mean_size": 2.3, "mean_absolute_difference_in_changes_between_members_as_percent_of_their_mean_size": null}, "PBEsol against HSE06": {"on_each_member's_sign": {"agree": 6, "disagree": 0}, "on_each_pair's_order": {"agree": 4, "disagree": 0, "too_close_to_tell": 11}, "mean_difference": 0.055, "mean_absolute_difference_as_percent_of_the_mean_size": 15.3, "mean_absolute_difference_in_changes_between_members_as_percent_of_their_mean_size": null}}}]}